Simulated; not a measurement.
{"formula": "Sr2ZnSbO6", "space_group": "R-3", "property": "relaxed structure and formation energy", "method": {"name": "r²SCAN", "program": "dft", "known_error": "On oxides and halides in our tests, it missed measured formation enthalpies by 0.07 eV per atom and volumes by 1% on average. Its competing phases and elements may have used any of our builds. Put on one zero, their energies agreed within 0.13 meV per atom in nine of ten, but about one magnetic run in fifty ended in another state."}, "notes": ["A learned potential took the relaxation's first steps, and DFT finished it. No distortion of lower symmetry was looked for, except any that an order of spins or orbitals brings, so the crystal may be unstable against one.", "The values with spin–orbit coupling rest on a further run, with no atom moved and the spins started along c. All the others leave it out.", "The hull is built from a list of measured and predicted phases of these elements, in the same method. Most of those were relaxed by a learned potential and then loosely by DFT, which in a few left the potential's cell as it was.", "The states at the Fermi level are averaged over about 0.1 eV.", "The formation energy is relative to fcc Sr (ferromagnetic in r²SCAN, unlike the real metal; the moments lower that metal by about 8 meV per Sr atom), hcp Zn, rhombohedral Sb and O₂ molecules.", "Our list of phases has no other structure of this formula, so none was compared.", "r²SCAN can give a metal moments that are too large, or that the real one lacks, and can choose the wrong order."], "caution": "Some of these results are doubtful; see the notes after them.", "values": {"formation_energy_eV_per_atom": -2.17, "energy_above_hull_meV_per_atom": 66, "cohesive_energy_eV_per_atom": 4.63, "band_gap_eV": 0.0, "states_at_fermi_level_per_eV_per_atom": 0.5, "unenhanced_sommerfeld_coefficient_mJ_per_K2_per_mol_of_atoms": 1.19, "density_g_per_cm3": 5.99, "volume_Å3_per_atom": 12.7, "magnetic_order": "ferromagnetic", "kind_of_order_is_decided_in_this_method": true, "net_moment_μB_per_formula_unit": 1.0, "formation_energy_with_spin_orbit_eV_per_atom": -2.166, "band_gap_with_spin_orbit_eV": 0.0, "states_at_fermi_level_with_spin_orbit_per_eV_per_atom": 0.51, "dimensions_of_bonding": 3, "is_polar": false, "nearest_neighbours_Å": {"Sb–O": 1.97, "Zn–O": 2.05, "Sr–O": 2.57}, "neighbours": {"Sr": "12 O at 2.57 to 3.11 Å [SrO₁₂ cuboctahedron]", "Zn": "6 O at 2.05 Å [ZnO₆ octahedron]", "Sb": "6 O at 1.97 Å [SbO₆ octahedron]", "O": "1 Sb at 1.97 Å, 1 Zn at 2.05 Å (Sb–O–Zn 165°) and 4 Sr at 2.57 to 3.11 Å"}, "shortest_distances_of_other_pairs_Å": {"Sr–Zn": 3.4, "Sr–Sb": 3.42, "Sr–Sr": 3.98, "Zn–Sb": 3.99}, "lowest_mixture_of_other_formulas": [{"formula": "Sr2Sb2O7", "space_group": "Imma", "share_of_atoms": 0.412, "formation_energy_eV_per_atom": -2.335, "structure_is_from": "the Materials Project"}, {"formula": "Sr6Sb2O11", "space_group": "P1", "share_of_atoms": 0.237, "formation_energy_eV_per_atom": -2.655, "structure_is_by_analogy": true}, {"formula": "ZnO", "space_group": "P6_3mc", "share_of_atoms": 0.2, "formation_energy_eV_per_atom": -1.636, "structure_is_from": "the Materials Project"}, {"formula": "SrO2", "space_group": "C2/c", "share_of_atoms": 0.15, "formation_energy_eV_per_atom": -2.097, "structure_is_from": "OQMD"}], "energy_above_that_mixture_meV_per_atom": 66}, "structure": {"cell": {"a": 5.678, "c": 13.643}, "sites": [["Sr", "6c", 0, 0, 0.2491], ["Zn", "3a", 0, 0, 0], ["Sb", "3b", 0, 0, 0.5], ["O", "18f", 0.0068, 0.4557, 0.2485]], "relaxed_in": "r²SCAN", "before_relaxation": {"source": "a calculated one from the Alexandria database", "space_group": "P-1", "cell": {"a": 5.671, "b": 5.703, "c": 5.725, "alpha": 60.7, "beta": 60.79, "gamma": 60.8}, "sites": [["Sr", "2i", 0.2507, 0.2528, 0.2438], ["Zn", "1a", 0, 0, 0], ["Sb", "1h", 0.5, 0.5, 0.5], ["O", "2i", 0.2078, 0.3023, 0.7693], ["O", "2i", 0.2603, 0.8065, 0.677], ["O", "2i", 0.3005, 0.7202, 0.2102]]}}, "notes_on_the_results": {"notes": ["The crystal's relaxation began in space group P-1 with 10 atoms in the primitive cell, and ended within 0.03 Å of the higher symmetry of space group R-3.", "Through its 12 O, Sr shares faces with 6 Sr, 4 Zn and 4 Sb, and corners with 12 Sr. Through its 6 O, Zn shares faces with 8 Sr, and corners with 6 Sb. Through its 6 O, Sb shares faces with 8 Sr, and corners with 6 Zn.", "The SrO₂ in the mixture lies 9 meV per atom below a measured form, which is in space group I4/mmm (COD 1010114).", "The crystal's carriers and moments are those of holes in its anions' p bands. A functional without exact exchange spreads such holes too far, and so can a hybrid on the same symmetric structure. A real crystal would probably trap them, on single anions or in bonds between two, and not be a magnetic metal."]}, "run_times": {"relaxation_and_ground_state": ["The learned potential PET-MAD, first guess at the structure, which DFT may not use (10 atoms): 13 s on 4 vCPUs (AMD EPYC).", "r²SCAN single point, 2 runs (10 atoms): 13 s (6×6×6 k-mesh, light settings) and 16 s (4×4×4 k-mesh, spin-polarised) on 4 vCPUs (AMD EPYC).", "r²SCAN single point, 6 runs (spin-polarised, light settings): from 8 s (10 atoms, 6×6×6 k-mesh) to 16 s (20 atoms, 108 k-points) on 16 vCPUs (AMD EPYC), summing to 70 s.", "r²SCAN relaxation, 4 runs (10 atoms): from 18 s (9×9×9 k-mesh, 4 steps) to 39 s (9×9×9 k-mesh, spin-polarised, 4 steps) on 16 vCPUs (AMD EPYC), summing to 1.9 min.", "r²SCAN single point with band energies, 2 runs (10 atoms, 9×9×9 k-mesh, spin-polarised): 26 s (bands at 7 k-points) and 39 s (bands at 868 k-points) on 16 vCPUs (AMD EPYC).", "r²SCAN single point with density of states (10 atoms, 5×5×5 k-mesh, 10×10×10 k-mesh for the density of states, spin-polarised): 19 s on 16 vCPUs (AMD EPYC).", "r²SCAN+SOC single point with density of states (10 atoms, 5×5×5 k-mesh, 10×10×10 k-mesh for the density of states): 61 s on 16 vCPUs (AMD EPYC).", "Together these used 90 vCPU-minutes."]}}